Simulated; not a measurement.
{"formula": "Ba2Ni", "space_group": "P6_3mc", "property": "one free layer's structure and bands, and the energy to peel it off the crystal", "method": {"name": "r²SCAN+rVV10", "program": "dft", "known_error": "In our tests its exfoliation energies lay within the wide scatter of measurements for three crystals and 35% under the one measurement for a fourth, and of gapless layers only graphene has been compared, whose work function it put 0.3 eV too low."}, "notes": ["The layer's values leave out spin–orbit coupling.", "The layer was relaxed with about 14 Å of vacuum between its images, keeping its symmetry, and wasn't tested for distortions or unstable vibrations. Its cell is converged to about 0.3% by its stress, with any steps made between relaxations in fixed cells.", "The space group and the ground state are the bulk crystal's, as are the sizes of the errors in the later notes, though their warnings about the method hold for the layer too."], "caution": "Some of these results are doubtful; see the notes after them.", "structure": {"free_layer": {"layer_group_in_its_standard_setting": "p-3m1", "cell": {"a": 4.46, "b": 4.46, "gamma": 120.0}, "columns": ["element", "x", "y", "height_Å"], "atoms": [["Ba", 0.6667, 0.3333, -1.613], ["Ba", 0.3333, 0.6667, 1.613], ["Ni", 0.0, 0.0, 0.0]], "relaxed_in": "r²SCAN+rVV10"}, "bulk_crystal": {"cell": {"a": 4.441, "c": 14.592}, "sites": [["Ba", "2a", 0, 0, 0], ["Ba", "2b", "1/3", "2/3", 0.2268], ["Ni", "2b", "1/3", "2/3", 0.6133]], "relaxed_in": "r²SCAN+rVV10", "starting_structure": "a calculated one from the Open Quantum Materials Database"}}, "values": {"exfoliation_energy_meV_per_Å2": 33.6, "exfoliation_energy_meV_per_atom": 191, "layer_band_gap_eV": 0.0, "layer_states_at_fermi_level_per_eV_per_atom": 1.03, "layer_work_function_eV": 2.39, "layer_magnetic_order": "none", "layer_thickness_between_outermost_nuclei_Å": 3.23, "layer_strain_when_freed_percent": 0.4, "layer_spacing_in_the_crystal_Å": 7.3, "shortest_contact_between_layers_Å": 4.74}, "ground_state": {"method": "r²SCAN+rVV10", "program": "dft", "energy_above_hull_meV_per_atom": 111, "magnetic_order": "none"}, "notes_on_the_results": {"notes": ["Those differ slightly, which adds to the error of any difference between the runs, and can by itself fail a check.", "The shortest contact between the crystal's layers is Ba–Ba, which may be partly a chemical bond, unlike those in the van der Waals crystals of our tests.", "The remaining notes are on the crystal's structure and ground state.", "Another structure of this formula, one from Alexandria in space group C2/m, lies 69 meV per atom below the crystal."]}, "run_times": {"this_property": ["r²SCAN+rVV10 single point (6 atoms, 845 k-points): 25 s on 4 vCPUs (Intel Xeon).", "r²SCAN+rVV10 single point (6 atoms, 845 k-points): 51 s on 16 vCPUs (Intel Xeon).", "r²SCAN+rVV10 single point, 4 runs (3 atoms, 169 k-points, cell with vacuum): from 25 s to 1.9 min (spin-polarised) on 4 vCPUs (Intel Xeon), summing to 4.2 min.", "r²SCAN+rVV10 relaxation in a fixed cell (3 atoms, 169 k-points, spin-polarised, cell with vacuum, 4 steps): 59 s on 16 vCPUs (Intel Xeon).", "r²SCAN+rVV10 relaxation in a fixed cell, 2 runs (3 atoms, 169 k-points, cell with vacuum, 3 steps): 57 to 63 s each on 4 vCPUs (Intel Xeon).", "r²SCAN+rVV10 single point with band energies (3 atoms, 169 k-points, bands at 111 k-points, cell with vacuum): 38 s on 4 vCPUs (Intel Xeon).", "Together these used 58 vCPU-minutes."]}}